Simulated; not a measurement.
{"formula": "Nd2Bi", "space_group": "I4/mmm", "property": "orbital make-up of the electronic states", "method": {"name": "r²SCAN+rVV10, with Löwdin's projections of the states", "program": "our DFT code", "known_error": "In our tests on 61 crystals, our DFT code and VASP agreed within 0.05 eV on a centre and 1 point on a share nine times in ten, but another choice of orbitals often changes a share by 10 to 60% of itself, and typically moves a centre by 0.1 eV, or by 0.3 for an early metal's d and 0.7 for a metal's p."}, "notes": ["Our DFT code projects the states on free atoms' orbitals, made orthogonal by Löwdin's method, and our own script averages over energy, so counts and shares are approximate.", "A shell's centre is the mean energy of the middle 80% of its filled states, over all its element's atoms, and its marks are the means around their 10% and 90% points. Its count includes its share of the bonds, so a formally empty shell has one too.", "Energies are from the Fermi level, and states are counted down to −17 eV. A shell may have gaps between its marks, so its centre is a mean and needn't be a level. Weight in a distant band can pull a mark far out, and the centre too.", "Densities of states are of both spins, and are converged to about 5%, except beside narrow peaks and in dips. Those at the Fermi level are averaged over about 0.1 eV, so beside a steep edge they take in its tail.", "The rest of the states lies in shells that aren't named, such as most elements' outer s, or in no orbital, as between the atoms. Most metals' empty p shells aren't projected on, so their neighbours' counts and shares take in part of that weight.", "The d shell of Nd is wide enough to take in part of the neighbours' states, so its weight in the filled states and at the Fermi level can be too high.", "These states are calculated without spin–orbit coupling, which would split Bi 6p.", "The remaining notes are on the crystal's structure and ground state.", "Nd is calculated as trivalent, with its 4f electrons held in the core, so their moment and levels are left out. Its PAW file is pslibrary's, regenerated with an added f projector that was set by agreement with VASP.", "The ground state's values with spin–orbit coupling are our DFT code's without it, plus the changes that VASP finds in r²SCAN, since our DFT code can't add it with our PAW files that hold 4f electrons in the core."], "caution": "The crystal's structure or ground state is in some doubt; see the notes after the results.", "values": {"filled_shells": {"Nd 5d": {"electrons_per_atom": 2.3, "centre_eV": -1.53, "lower_mark_eV": -4.8, "upper_mark_eV": -0.2}, "Bi 6s": {"electrons_per_atom": 1.6, "centre_eV": -11.1, "lower_mark_eV": -11.3, "upper_mark_eV": -10.9}, "Bi 6p": {"electrons_per_atom": 3.7, "centre_eV": -2.7, "lower_mark_eV": -3.7, "upper_mark_eV": -1.8}}, "states_at_the_fermi_level_per_eV_per_atom": 0.81, "mean_states_per_eV_per_atom_in_ranges_from_the_fermi_level": {"−1.5 to 0 eV": 0.64, "−0.3 to 0 eV": 0.86, "0 to 0.3 eV": 0.83, "0 to 1.5 eV": 0.71}, "shares_at_the_fermi_level_percent": {"Nd 5d": 90, "Bi 6p": 3, "the rest": 7}, "states_at_the_fermi_level_per_eV_per_atom_of_its_element": {"Nd 5d": 1.09, "Bi 6s": 0.007, "Bi 6p": 0.079}}, "structure": {"cell": {"a": 4.59, "c": 18.043}, "sites": [["Nd", "4c", 0, 0.5, 0], ["Nd", "4e", 0, 0, 0.1797], ["Bi", "4e", 0, 0, 0.3616]], "relaxed_in": "r²SCAN+rVV10", "starting_structure": "a calculated one from the Materials Project"}, "ground_state": {"method": "r²SCAN+rVV10", "program": "our DFT code", "energy_above_hull_meV_per_atom": 0, "magnetic_order_without_4f_moments": "ferromagnetic"}, "notes_on_the_results": {"notes": ["Within 1.5 eV of the Fermi level the density of states, per eV and atom and averaged over about 0.1 eV, is highest (1.02) at −0.25 eV. Within 1.5 eV of the Fermi level it is lowest (0.31) at the lower end of that range.", "The remaining notes are on the crystal's structure and ground state.", "DFT often gives a metal weak moments, outside its 4f shells, that the real one lacks, so this one's may not be real."]}, "run_times": {"this_property": ["Our DFT code, r²SCAN+rVV10 single point with density of states, 2 runs (6 atoms, 15×15×15 k-mesh for the density of states, spin-polarised): 67 s (8×8×8 k-mesh) and 1.8 min (12×12×12 k-mesh) on 16 vCPUs (AMD EPYC)."]}}